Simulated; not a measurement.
{"formula": "TaN", "space_group": "P-6m2", "property": "barrier to an atom's migration", "of": {"atom": "N", "mechanism": "vacancy", "path": "the easiest"}, "method": {"name": "r²SCAN in a supercell, on paths from nudged elastic bands in the learned potential PET-MAD", "program": "The DFT code, with UPET 0.3.1 and ASE 3.30 for the paths"}, "notes": ["The barrier is the least energy, above the lowest form of one isolated vacancy, at which the hops that were found join into an endless path. The energy to make the vacancy, its binding to other defects, and zero-point motion are left out.", "The supercell has 54 atoms and repeats every 8.7 Å, with the crystal's lattice held. The vacancy is neutral, since the crystal is a metal.", "The potential's own values and the size corrections come from structures that the learned potential PET-MAD relaxed and DFT didn't. The potential was trained on r²SCAN.", "Each energy has its own size correction, for the strain between the defect and its periodic copies, which the potential finds in a cell of 324 atoms.", "Fixed settings of the search for hops, unless a run says otherwise: BFGS relaxes the defect's forms to 0.015 eV/Å or for 150 steps, whichever comes first. A band starts with 5 to 9 images between its ends, and has springs of 1 eV/Å² and the improved tangent. FIRE moves it to 0.3 eV/Å or for 25 steps, and then, with its top image climbing and looser limits for the others, to 0.04 eV/Å or for 80 steps. A band that passes a resting place is split there. A top image that hasn't settled is then moved on its own, by BFGS. A hop is given up if its ends relax to other places, if over 0.12 eV/Å is left on its top image, or if an atom jumps over 2.2 Å between images. In a larger cell BFGS relaxes each form and saddle to 0.01 eV/Å or for 110 steps, with a saddle kept from moving along its band. Any band still running 120 minutes into the search is stopped, and so is any relaxation at 180 minutes.", "Fixed settings of DFT's correction of a hop: it takes up to 10 quasi-Newton steps, which start from the potential's force constants and move no atom over 0.2 Å. They end once the next is predicted to change the energy by under 0.02 eV, or 0.06 after the last that is allowed, and that change is added. A saddle whose first forces reach 0.15 eV/Å (rms) is also tested by a step off it, if any step is left.", "The values leave out spin–orbit coupling.", "The remaining notes are on the crystal's structure and ground state.", "A real form can lie above another if it is made at high pressure or temperature. DFT can also misrank two forms, as r²SCAN puts rutile above anatase, and hcp Co above bcc."], "caution": "Some of these results are doubtful; see the notes after them.", "structure": {"cell": {"a": 2.936, "c": 2.885}, "sites": [["Ta", "1a", 0, 0, 0], ["N", "1d", "1/3", "2/3", 0.5]], "relaxed_in": "r²SCAN", "starting_structure": "a measured one from the Crystallography Open Database"}, "values": {"barrier_eV": 4.21, "path_crosses_the_crystal": "in the ab plane", "hops_calculated_in_DFT": [{"between": "two N sites", "length_Å": 2.94, "direction": "along a", "saddle_above_the_lowest_form_eV": 4.21}], "neighbours_of_the_moving_atom": {"at_the_limiting_saddle": "4 Ta at 2.03 to 2.25 Å and 1 N at 2.23 Å", "nearest_other_atom_there": "Ta at 2.42 Å", "nearest_Ta_there_had_they_not_moved": "1.99 to 2.29 Å", "nearest_Ta_when_it_is_on_its_lattice_site": "6 at 2.23 Å"}, "size_correction_in_the_barrier_eV": -0.09, "by_the_learned_potential_alone": {"barrier_eV": 3.43, "energies_along_the_limiting_hop_without_size_correction_eV": [0.0, 1.32, 3.11, 3.52, 3.15, 1.36, 0.0], "limiting_hop_bows_by_Å": 0.6}}, "ground_state": {"method": "r²SCAN", "program": "dft", "energy_above_hull_meV_per_atom": 22, "magnetic_order": "none"}, "notes_on_the_results": {"notes": ["On the potential's vacancy and saddle, r²SCAN found forces of 0.23 eV/Å (rms). Relaxing them in r²SCAN moved atoms by up to 0.14 Å. That took 1 step for the vacancy and 4 steps for the saddle.", "No barrier is given for all three directions, since the search in the learned potential found no path in all three directions among the hops of up to 6.2 Å that it screened. It dropped 2 of those, for lying over about 5 eV halfway or for sliding to another resting place. Longer hops weren't tried.", "The potential's own barrier is rough, as any over 3 eV is, since a potential learns few cells that are so squeezed.", "In the supercell the potential has 3.52 eV for the saddle that limits its own easiest path, and on the same structures, with no atom moved, a second potential, PET-OMat, has 3.44 eV.", "The search follows a limited number of forms and hops, and can miss a lower path. Of 3 candidate hops, 1 was followed to a saddle.", "The remaining notes are on the crystal's structure and ground state.", "The crystal lies 22 meV per atom above another structure of this formula, a measured one (COD 2106407) in space group P-62m."]}, "run_times": {"this_property": ["The learned potential PET-MAD, relaxations and nudged elastic bands for a vacancy's hops (53 atoms, at least 1 path, minima and saddles relaxed again with 323 atoms): 48 s on 16 vCPUs (Intel Xeon).", "The learned potential PET-MAD, finite-difference Hessian to precondition DFT's steps, 2 runs (53 atoms): 42 to 44 s each on 4 vCPUs (AMD EPYC).", "r²SCAN single point, 7 runs (53 atoms, 5×5×5 k-mesh): 21 s to 1.9 min each on 16 vCPUs (AMD EPYC), summing to 8.0 min.", "Together these used 2.4 vCPU-hours."]}}